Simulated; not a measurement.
{"formula": "ScNi2Rh", "space_group": "P4/mmm", "property": "electric field gradients and quadrupole couplings", "method": {"name": "r²SCAN", "program": "our DFT code", "known_error": "In our tests on 74 crystals, none a known magnet or with a U, 83 quadrupole couplings lay typically 10% from the measured ones, but small ones can be far off, and in four salts with nearly degenerate d orbitals Fe's Mössbauer splittings were mostly 1.6 to 3 times too large."}, "notes": ["The gradients are for atoms at rest. Vzz is the tensor's principal value of largest size. A coupling is the size of eQVzz/h, for the isotope's tabulated quadrupole moment Q (Stone, IAEA, INDC(NDS)-0833, 2021).", "The gradient at Ni is less sure than the known error says. In our repeats of gradients over 0.3 × 10²¹ V/m² that passed our other checks, our DFT code's and VASP's sizes differed by over a quarter at 17 of 48 sites of Ni and 12 of 44 of Ir, against 4% of all others.", "The gradients are those of the magnetic state, whose order, uneven filling of the orbitals or slight distortion can give a site a gradient or an asymmetry that the structure's symmetry forbids. Where it makes a site's atoms differ, the largest is given. An NQR line leaves out the hyperfine field of that order, which would split it.", "The remaining notes are on the crystal's structure and ground state.", "r²SCAN can give a metal moments that are too large, or that the real one lacks, and can choose the wrong order."], "caution": "Some of these results are doubtful; see the notes after them.", "values": {"sites": {"Sc": {"Vzz_1e21_V_per_m2": 0.73, "asymmetry": 0.0, "Vzz_axis": "along c", "isotope": "45Sc", "quadrupole_coupling_size_MHz": 3.86, "highest_NQR_line_MHz": 0.827}, "Ni": {"Vzz_1e21_V_per_m2": 1.8, "asymmetry": 0.1, "isotope": "61Ni", "quadrupole_coupling_size_MHz": 7.04, "highest_NQR_line_MHz": 3.53}, "Rh": {"Vzz_1e21_V_per_m2": -7.56, "asymmetry": 0.0}}}, "structure": {"cell": {"a": 3.722, "c": 3.844}, "sites": [["Sc", "1a", 0, 0, 0], ["Ni", "2e", 0, 0.5, 0.5], ["Rh", "1c", 0.5, 0.5, 0]], "relaxed_in": "r²SCAN", "starting_structure": "a calculated one from the Alexandria database"}, "ground_state": {"method": "r²SCAN", "program": "our DFT code", "energy_above_hull_meV_per_atom": 60, "magnetic_order": "ferromagnetic"}, "notes_on_the_results": {"notes": ["At Ni and Rh, a coarser mesh of k-points may change the gradient by up to a quarter, or by 0.04 × 10²¹ V/m² where it is small."]}, "run_times": {"this_property": ["Our DFT code, r²SCAN single point with electric field gradients, 2 runs (4 atoms, spin-polarised): 45 s (7,168 k-points) and 87 s (18,000 k-points) on 16 vCPUs (AMD EPYC)."]}}